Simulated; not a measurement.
{"formula": "Cs3CeF6", "space_group": "Fm-3m", "property": "band gap", "method": {"name": "HSE06, without phonons or spin–orbit coupling", "program": "dft", "known_error": "We have no test on such magnets, and in our tests on 44 magnetic insulators of 3d metals HSE06 missed the measured gap by 0.7 eV on average."}, "notes": ["The remaining notes are on the crystal's structure and ground state.", "A real form can lie above another if it is made at high pressure or temperature. DFT can also misrank two forms, as r²SCAN puts rutile above anatase, and hcp Co above bcc.", "r²SCAN+U can choose the wrong magnetic order, or give one to a crystal that really has none."], "caution": "The crystal's structure or ground state is in some doubt; see the notes after the results.", "structure": {"cell": {"a": 10.177}, "sites": [["Cs", "4a", 0, 0, 0], ["Cs", "8c", 0.25, 0.25, 0.25], ["Ce", "4b", 0.5, 0.5, 0.5], ["F", "24e", 0.2755, 0, 0]], "relaxed_in": "r²SCAN+U (U = 1 eV on Ce)", "starting_structure": "a calculated one from the Materials Project"}, "values": {"band_gap_eV": 3.0, "gap_type": "direct", "valence_top_at": "Γ", "conduction_bottom_at": "Γ", "least_direct_gap_eV": 3.0, "sizes_of_the_largest_moments_within_atomic_spheres_μB": {"Ce": 0.93}}, "ground_state": {"method": "r²SCAN+U", "program": "dft", "energy_above_hull_meV_per_atom": 65, "band_gap_eV": 1.59, "magnetic_order": "ferromagnetic", "kind_of_order_is_decided_in_this_method": false}, "notes_on_the_results": {"notes": ["Both edges belong to the majority spin.", "The valence bands are as high at W, to within 0.01 eV.", "The remaining notes are on the crystal's structure and ground state.", "Another structure of this formula, one built by analogy with a form of Cs₃LaBr₆, in space group P2_1/c, lies 55 meV per atom below the crystal.", "The magnetic order is undecided, since the lowest states are too close to rank with confidence. The spins lie 7.2 Å or more apart and hardly couple, so they would be paramagnetic at all but the lowest temperatures."]}, "run_times": {"this_property": ["HSE06 single point with band energies (10 atoms, 3×3×3 k-mesh, bands at 3 k-points, spin-polarised): 85 s on 16 vCPUs (AMD EPYC)."]}}